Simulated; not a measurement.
{"formula": "KNaThF6", "space_group": "P-3", "property": "dielectric response", "method": {"name": "r²SCAN perturbation theory, at 0 K", "program": "dft", "known_error": "In our tests against measurements, in r²SCAN, electronic permittivities of main-group and closed-shell compounds were typically 4% too high (65 crystals), and static ones under 20 were 4% off (85, mostly measured at room temperature)."}, "notes": ["The indices and the reflectance, at normal incidence, hold well below the gap and above the vibrations, and the polarisability is by Clausius and Mossotti's relation. A single permittivity is a mean over directions, and the single index and the reflectance follow from the mean electronic permittivity. The principal indices are listed lowest first, and the birefringence is their spread.", "Tensors have x along a and y in the plane of a and b, and a Born tensor is that of the atom at its site's listed position, with a row for each direction of the field. An element's sites are numbered in the structure's order.", "The listed frequencies are harmonic, at Γ and transverse, with each degenerate set given once. Stability away from Γ wasn't calculated.", "The values leave out spin–orbit coupling.", "The remaining notes are on the crystal's structure and ground state.", "The gap of a halide in r²SCAN is typically 25 to 35% too narrow, by our tests.", "With spin–orbit coupling a gap in r²SCAN is usually too narrow, so it needn't be nearer the real one than the gap without."], "values": {"static_permittivity": 7.54, "electronic_permittivity": 2.21, "ionic_permittivity": 5.32, "refractive_index": 1.49, "principal_refractive_indices": [1.485, 1.489, 1.489], "birefringence": 0.004, "reflectance_below_the_gap": 0.038, "electronic_polarisability_Å3_per_formula_unit": 9.25, "static_permittivity_tensor": [[7.67, 0, 0], [0, 7.67, 0], [0, 0, 7.28]], "electronic_permittivity_tensor": [[2.22, 0, 0], [0, 2.22, 0], [0, 0, 2.2]], "born_charges_e": [{"site": "K", "mean": 1.2, "tensor": [[1.09, -0.02, 0], [0.02, 1.09, 0], [0, 0, 1.4]]}, {"site": "Na", "mean": 1.11, "tensor": [[1.21, 0.02, 0], [-0.02, 1.21, 0], [0, 0, 0.91]]}, {"site": "Th", "mean": 4.9, "tensor": [[4.99, 0.01, 0], [-0.01, 4.99, 0], [0, 0, 4.74]]}, {"site": "F1", "mean": -1.24, "tensor": [[-1.64, -0.34, -0.3], [-0.34, -1.06, -0.36], [-0.27, -0.33, -1.02]]}, {"site": "F2", "mean": -1.16, "tensor": [[-0.92, -0.21, 0.2], [-0.2, -1.24, 0.42], [0.18, 0.42, -1.33]]}], "infrared_active_frequencies_cm-1": [85, 114, 141, 150, 159, 181, 199, 202, 241, 251, 280, 285, 306, 349, 359, 480], "permittivity_that_each_adds": [0.25, 0.07, 0.4, 0.03, 0.21, 0.69, 2.01, 0.01, 0.52, 0.14, 0.19, 0.04, 0.21, 0.3, 0.27, 0.0], "other_optical_frequencies_cm-1": [103, 103, 120, 129, 144, 154, 163, 178, 201, 239, 249, 272, 285, 319, 330, 346, 355, 461], "highest_polar_longitudinal_frequency_cm-1": 482}, "structure": {"cell": {"a": 6.288, "c": 7.864}, "sites": [["K", "2d", "1/3", "2/3", 0.1096], ["Na", "2c", 0, 0, 0.2657], ["Th", "2d", "1/3", "2/3", 0.6234], ["F", "6g", 0.0774, 0.3875, 0.4011], ["F", "6g", 0.1052, 0.381, 0.8247]], "relaxed_in": "r²SCAN", "starting_structure": "a measured one from the Crystallography Open Database"}, "ground_state": {"method": "r²SCAN", "program": "dft", "energy_above_hull_meV_per_atom": 0, "magnetic_order": "none"}, "notes_on_the_results": {"notes": ["Of the 5.32 that the ions add to the mean permittivity, 2.01 comes from the vibration at 199 cm⁻¹ (kinetic energy 80% F), 0.69 from that at 181 cm⁻¹ (82% F) and 0.52 from that at 241 cm⁻¹ (79% F and 16% Th). The lowest vibration that adds 0.1 or more is at 85 cm⁻¹ (85% Na), and adds 0.25. The polar vibrations' mean frequency, weighted by what each adds and taken over inverse squares, is 181 cm⁻¹.", "The lowest optical vibration's kinetic energy is 85% Na, and the highest one's 100% F.", "The structure's symmetry forbids piezoelectricity."]}, "run_times": {"this_property": ["r²SCAN DFPT Γ-point phonons, permittivity and Born charges with their ground state (18 atoms, 36 k-points, further k-points of its own for the field's response): 30 s on 16 vCPUs (AMD EPYC)."]}}